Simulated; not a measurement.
{"formula": "MgVO3", "space_group": "Cmcm", "property": "relaxed structure and formation energy", "method": {"name": "r²SCAN+U (U = 1 eV on V)", "program": "dft", "known_error": "On oxides and halides with a U in our tests, it missed measured formation enthalpies by 0.03 eV per atom and volumes by 1% on average. Its competing phases and elements may have used any of our builds. Put on one zero, their energies agreed within 0.13 meV per atom in nine of ten, but about one magnetic run in fifty ended in another state."}, "notes": ["A learned potential took the relaxation's first steps, and DFT finished it. No distortion of lower symmetry was looked for, except any that an order of spins or orbitals brings, so the crystal may be unstable against one.", "The hull is built from a list of measured and predicted phases of these elements, in the same method. Most of those were relaxed by a learned potential and then loosely by DFT, which in a few left the potential's cell as it was.", "The energies of the metals with a U, and of O₂, F₂ and Cl₂, each have a shift that is fitted to measured formation enthalpies.", "A label such as O1 counts that element's sites, in the structure's order.", "The formation energy is relative to hcp Mg, V's fitted energy and O₂'s fitted energy.", "Its gap is called direct or indirect in the zone of the magnetic cell, which is twice as large as the crystal's primitive cell and folds its bands.", "In our tests on six oxides and oxyhalides of Ti or V with one d electron, the gap in r²SCAN with a U was 0.1 to 0.7 eV too narrow in three, but about 0.8 too wide in the three whose measured gaps are only 0.1 to 0.2 eV.", "r²SCAN+U can choose the wrong magnetic order, or give one to a crystal that really has none.", "A U can give moments to a compound with one d electron that really has none, as it does the metal SrVO₃, and VO₂, whose ions really pair."], "caution": "Some of these results are doubtful; see the notes after them.", "values": {"formation_energy_eV_per_atom": -2.749, "energy_above_hull_meV_per_atom": 0, "band_gap_eV": 2.53, "gap_is_direct": true, "least_direct_gap_eV": 2.53, "density_g_per_cm3": 2.95, "volume_Å3_per_atom": 13.89, "magnetic_order": "antiferromagnetic", "kind_of_order_is_decided_in_this_method": false, "net_moment_μB_per_formula_unit": 0.0, "dimensions_of_bonding": 3, "is_polar": false, "nearest_neighbours_Å": {"V–O": 1.65, "Mg–O": 1.94}, "neighbours": {"Mg": "5 O (1 at 1.94 and 4 at 2.04 Å) [MgO₅ square pyramid]", "V": "5 O (1 at 1.65 and 4 at 1.94 Å) [VO₅ square pyramid]", "O1": "1 V at 1.65 Å and 1 Mg at 1.94 Å", "O2": "2 V at 1.94 Å and 2 Mg at 2.04 Å"}, "shortest_distances_of_other_pairs_Å": {"V–V": 2.98, "Mg–V": 3.01, "Mg–Mg": 3.02}, "lowest_mixture_of_other_formulas": [{"formula": "Mg3V2O8", "space_group": "Cmce", "share_of_atoms": 0.65, "formation_energy_eV_per_atom": -2.774, "structure_is_from": "the Materials Project"}, {"formula": "MgV2O4", "space_group": "I4_1/a", "share_of_atoms": 0.35, "formation_energy_eV_per_atom": -2.7, "structure_is_from": "the Materials Project"}], "energy_above_that_mixture_meV_per_atom": -1}, "measured": ["Measured at an unlisted temperature, in space group Cmc2_1: a = 5.243 Å, b = 10.028 Å and c = 5.290 Å (Bouloux et al., Journal of Solid State Chemistry, 1976; COD 9009749). The relaxed volume is 0.1% smaller. The relaxed crystal is more symmetric than the measured one: its cell's shape differs by strains of up to 1.1%, and its atoms are displaced by up to 0.07 Å.", "The measured Néel temperature is 5.2 ± 0.5 K, by electron spin resonance and susceptibility, for the crystal whose published structure has space group Cmc2_1 (Choukroun et al., The European Physical Journal B, 2000).", "Measured on MgVO3 (Cmmm): volume 13.88 Å³/atom (diffraction)."], "structure": {"cell": {"a": 5.258, "b": 10.106, "c": 5.228}, "sites": [["Mg", "4c", 0, 0.0744, 0.25], ["V", "4c", 0, 0.4294, 0.25], ["O", "4c", 0, 0.2662, 0.25], ["O", "8e", 0.2623, 0, 0]], "relaxed_in": "r²SCAN+U (U = 1 eV on V)", "before_relaxation": {"source": "a calculated one from the Materials Project", "space_group": "Cmcm", "cell": {"a": 5.25, "b": 10.141, "c": 5.228}, "sites": [["Mg", "4c", 0, 0.0748, 0.25], ["V", "4c", 0, 0.4295, 0.25], ["O", "4c", 0, 0.2657, 0.25], ["O", "8e", 0.2621, 0, 0]]}}, "notes_on_the_results": {"notes": ["Through its 5 O, Mg shares edges with 2 Mg and 2 V, and corners with 5 V. Through its 5 O, V shares edges with 2 Mg and 2 V, and corners with 5 Mg.", "Another structure of this formula, one built by analogy with a form of MgMnO₃, in space group R-3, lies 45 meV per atom above the crystal.", "The relaxed crystal is itself among the listed phases, one from the Materials Project, and the Materials Project or the COD lists a sample in its space group.", "The magnetic order is undecided, since the lowest states are too close to rank with confidence.", "The gap depends on the order: in r²SCAN+U and on the same k-points, another state, with a net moment of 1.0 μB per formula unit, has a gap that is 0.14 eV narrower.", "Occupations of the d shells' natural orbitals, out of 1 for each spin, with U = 1 eV on V: V, majority 0.99, 0.33, 0.30, 0.28, 0.26 and minority 0.28, 0.25, 0.24, 0.23, 0.08.", "The electrons with a U may settle in several states, and this is the lowest that a search found in this cell."]}, "run_times": {"relaxation_and_ground_state": ["r²SCAN+U single point, 13 runs: from 5 s (10 atoms, 72 k-points, light settings) to 17 s (10 atoms, 72 k-points, spin-polarised) on 4 vCPUs, summing to 2.0 min.", "r²SCAN+U single point, 8 runs (spin-polarised): from 3 s (20 atoms, 18 k-points, light settings) to 28 s (40 atoms, 48 k-points, light settings) on 16 vCPUs, summing to 79 s.", "r²SCAN+U single point (10 atoms, 300 k-points, spin-polarised): 3 s on one H100 GPU.", "r²SCAN+U search for the lowest filling of the orbitals, 2 runs (spin-polarised, light settings): 4 s (10 atoms, 3×3×3 k-mesh) and 12 s (20 atoms, 8 k-points) on 4 vCPUs (Intel Xeon).", "r²SCAN+U relaxation (10 atoms, 72 k-points, spin-polarised, 6 steps): 13 s on 4 vCPUs (AMD EPYC 9R45).", "r²SCAN+U single point with band energies (20 atoms, 144 k-points, bands at 90 k-points, spin-polarised): 21 s on 16 vCPUs (AMD EPYC).", "r²SCAN+U single point with band energies (20 atoms, 144 k-points, bands at 27 k-points, spin-polarised): 3 s on one H100 GPU.", "Together these used 37 vCPU-minutes and 6 s of an H100."]}}